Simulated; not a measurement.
{"formula": "Ca4Zn2Ga", "space_group": "R-3m", "property": "plasma frequency and Fermi velocity", "method": {"name": "r²SCAN", "program": "The DFT code and BoltzTraP2 26.3.1", "known_error": "In our tests on 28 metals, its plasma frequencies missed the measured ones by 13% in the median and were mostly too high, most of all in the magnets Fe and FeSn, at 1.7 and 2.6 times the measured."}, "notes": ["BoltzTraP2 interpolated the bands from 132 irreducible k-points. The sums over the Fermi surface are at 300 K, without spin–orbit coupling. The plasma frequency is Drude's, unscreened. All electrons are taken to have one mean free path λ, which isn't calculated. Correlations that make electrons heavier are left out."], "values": {"plasma_frequency_eV": 3.09, "rms_fermi_velocity_1e5_m_per_s": 3.97, "resistivity_times_mean_free_path_1e-16_ohm_m2": 23.0, "lowest_plasma_frequency_eV": 3.07, "highest_plasma_frequency_eV": 3.1, "resistivity_times_mean_free_path_along_best_axis_1e-16_ohm_m2": 21.9, "resistivity_times_mean_free_path_along_worst_axis_1e-16_ohm_m2": 25.6}, "structure": {"cell": {"a": 5.148, "c": 25.396}, "sites": [["Ca", "6c", 0, 0, 0.1245], ["Ca", "6c", 0, 0, 0.3753], ["Zn", "6c", 0, 0, 0.2514], ["Ga", "3a", 0, 0, 0]], "relaxed_in": "r²SCAN", "starting_structure": "a calculated one from the Alexandria database"}, "ground_state": {"method": "r²SCAN", "program": "dft", "energy_above_hull_meV_per_atom": 78, "magnetic_order": "none"}, "notes_on_the_results": {"notes": ["The plasma frequency is 3.10 eV in the ab plane and 3.07 along c, with a root mean square of 3.09. On their own k-mesh, these sums have 0.64 states per eV and atom at the Fermi level.", "The resistivity times λ is 21.9 × 10⁻¹⁶ Ω m² in the ab plane and 25.6 along c, with a harmonic mean of 23.0."]}, "run_times": {"this_property": ["r²SCAN single point with band energies, 2 runs (7 atoms, 256 k-points): 14 s (bands at 50 k-points) and 15 s (bands at 132 k-points) on 4 vCPUs (Intel Xeon).", "r²SCAN single point with band energies (7 atoms, 256 k-points, bands at 320 k-points): 17 s on 16 vCPUs (Intel Xeon).", "BoltzTraP2, band interpolation and Boltzmann transport, 2 runs (7 atoms, 4 bands): 3 s (50 irreducible k-points) and 3 s (132 irreducible k-points) on 4 vCPUs (AMD EPYC).", "Together these used 6.9 vCPU-minutes."]}}